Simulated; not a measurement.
{"formula": "CsCuPo", "space_group": "C2/m", "property": "relaxed structure and formation energy", "method": {"name": "r²SCAN+rVV10", "program": "our DFT code", "known_error": "On compounds with a large volume per atom in our tests, it missed measured formation enthalpies by 0.06 eV per atom and volumes by 1.7% on average."}, "notes": ["A learned potential took the relaxation's first steps, and DFT finished it. No distortion of lower symmetry was looked for, except any that an order of spins or orbitals brings, so the crystal may be unstable against one.", "The values with spin–orbit coupling rest on a further run, with no atom moved. All the others leave it out. In our tests on six compounds, our DFT code and VASP differed by 0.01 eV per atom on average in the coupling's effect on the formation energy.", "The hull is built from a list of measured and predicted phases of these elements, in the same method. Most of those were relaxed by a learned potential and then loosely by DFT, which in a few left the potential's cell as it was.", "In our tests the cohesive energies of 22 transition metals missed by 0.4 eV per atom on average, and a compound carries its elements' errors in proportion.", "Without spin–orbit coupling, which lowers free atoms of Tl, Pb, Bi and Po, the cohesive energy is too high.", "The density takes Po's mass number as 209.", "The formation energy is relative to bcc Cs, fcc Cu and simple cubic Po.", "Rough estimates, from structures that learned potentials relaxed, put some other structures of this formula higher, and DFT didn't calculate them.", "Nearly all the compounds of Po from which the hull is built are copies of like elements' compounds, so a missing competing phase is likelier than usual.", "Polonium has no stable isotope, so this crystal is radioactive.", "Its two gaps alone don't show whether spin–orbit coupling has inverted the bands.", "Without spin–orbit coupling, the gap in r²SCAN+rVV10 of a compound of Pb, Bi or Po can be far wider than the real one, as it is in PbTe and Bi₂Te₃."], "caution": "Some of these results are doubtful; see the notes after them.", "structure": {"cell": {"a": 14.709, "b": 4.442, "c": 6.838, "beta": 103.5}, "sites": [["Cs", "4i", 0.1009, 0, 0.2923], ["Cu", "4i", 0.2198, 0, 0.9244], ["Po", "4i", 0.3735, 0, 0.225]], "relaxed_in": "r²SCAN+rVV10", "before_relaxation": {"source": "a guess, made by putting other elements into another crystal's structure, with its cell estimated from like compounds, by learned potentials and a fit to DFT's volumes", "space_group": "C2/m", "cell": {"a": 14.906, "b": 4.445, "c": 6.99, "beta": 103.83}, "sites": [["Cs", "4i", 0.1053, 0, 0.2987], ["Cu", "4i", 0.2203, 0, 0.9255], ["Po", "4i", 0.376, 0, 0.2166]]}}, "values": {"formation_energy_eV_per_atom": -0.567, "energy_above_hull_meV_per_atom": 77, "cohesive_energy_eV_per_atom": 3.02, "band_gap_eV": 0.4, "gap_is_direct": false, "least_direct_gap_eV": 0.48, "density_g_per_cm3": 6.2, "volume_Å3_per_atom": 36.2, "magnetic_order": "none", "formation_energy_with_spin_orbit_eV_per_atom": -0.498, "band_gap_with_spin_orbit_eV": 0.3, "least_direct_gap_with_spin_orbit_eV": 0.3, "dimensions_of_bonding": 3, "is_polar": false, "nearest_neighbours_Å": {"Cu–Cu": 2.52, "Cu–Po": 2.68, "Cs–Cu": 3.38}, "neighbours": {"Cs": "4 Cu (1 at 3.38, 2 at 3.99 and 1 at 4.27 Å), 7 Po at 3.92 to 4.27 Å and 4 Cs (1 at 4.39, 2 at 4.44 and 1 at 4.56 Å)", "Cu": "2 Cu at 2.52 Å, 3 Po at 2.68 Å and 4 Cs (1 at 3.38, 2 at 3.99 and 1 at 4.27 Å)", "Po": "3 Cu at 2.68 Å and 7 Cs at 3.92 to 4.27 Å"}, "lowest_mixture_of_other_formulas": [{"formula": "CsPo", "space_group": "Pbam", "share_of_atoms": 0.667, "formation_energy_eV_per_atom": -0.966, "structure_is_by_analogy": true}, {"formula": "Cu", "share_of_atoms": 0.333}], "energy_above_that_mixture_meV_per_atom": 77}, "notes_on_the_results": {"notes": ["With a gap as narrow as this crystal's, r²SCAN+rVV10 can put the wrong valley lowest, as it does in Ge.", "The relaxed crystal is itself among the listed phases, one built by analogy with a form of CsCuTe.", "No moments survive from a start with parallel spins.", "The band gap is indirect, from the zone-boundary point k = (1, 0, 0) to Γ. The least direct gap lies at Γ. Here k is in the reciprocal axes of the conventional cell."]}, "run_times": {"relaxation_and_ground_state": ["The learned potential PET-MAD, first guess at the structure, which DFT may not use (6 atoms): 9 s on 4 vCPUs (AMD EPYC).", "Our DFT code, r²SCAN+rVV10 single point, 5 runs (6 atoms): from 14 s (72 k-points, light settings) to 50 s (48 k-points, spin-polarised) on 4 vCPUs (Intel Xeon), summing to 2.5 min.", "Our DFT code, r²SCAN+rVV10 relaxation, 2 runs (6 atoms): 25 s (200 k-points, 2 steps) and 2.8 min (96 k-points, 17 steps) on 16 vCPUs (Intel Xeon).", "Our DFT code, r²SCAN+rVV10 single point with band energies (6 atoms, 120 k-points, bands at 180 k-points): 25 s on 16 vCPUs (Intel Xeon).", "Our DFT code, r²SCAN+rVV10 single point with band energies (6 atoms, 120 k-points, bands at 10 k-points): 28 s on 4 vCPUs (Intel Xeon).", "Our DFT code, r²SCAN+rVV10+SOC single point with band energies, 2 runs (6 atoms, 72 k-points): 62 s (bands at 12 k-points) and 3.2 min (with a search for the band edges over many further k-points) on 16 vCPUs (Intel Xeon).", "Together these used 2.3 vCPU-hours."]}}